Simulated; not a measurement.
{"formula": "YSbO3", "space_group": "R3m", "property": "effective masses", "method": {"name": "r²SCAN without spin–orbit coupling or phonons, as the bare bands' conductivity masses, averaged over each edge's carriers at 300 K", "program": "The DFT code and BoltzTraP2 26.3.1", "known_error": "In our tests against HSE06 with spin–orbit coupling, r²SCAN's mean masses were 8% off for the electrons of 12 semiconductors and 13% off for the holes of nine, which were mostly too light."}, "notes": ["A carrier's mass is the harmonic mean over directions.", "The distance to the next band is the least at one k-point, among the states within 0.1 eV of the edge.", "Coordinates of k are in the reciprocal axes of the conventional cell.", "The remaining notes are on the crystal's structure and ground state.", "The gap in r²SCAN is typically 20 to 30% too narrow, by our tests."], "structure": {"cell": {"a": 6.221, "c": 7.939}, "sites": [["Y", "3a", 0, 0, 0], ["Sb", "3a", 0, 0, 0.3834], ["O", "9b", 0.1884, 0.8116, 0.8962]], "relaxed_in": "r²SCAN", "starting_structure": "a calculated one from the Alexandria database"}, "values": {"electron_mass_mₑ": 0.7, "electron_masses_by_direction_mₑ": {"in the ab plane": 0.69, "along c": 0.71}, "electron_density_of_states_mass_mₑ": 1.4, "effective_density_of_conduction_states_at_300_K_per_cm3": 4.3e+19, "conduction_bottom_at": "zone-boundary point k = (0.5, 0, 0.5)", "distance_to_the_next_conduction_band_eV": 1.64, "hole_mass_mₑ": 2.9, "hole_masses_by_direction_mₑ": {"in the ab plane": 2.1, "along c": 10}, "hole_density_of_states_mass_mₑ": 10, "effective_density_of_valence_states_at_300_K_per_cm3": 8.4e+20, "valence_top_at": "near k = (0.34, 0.32, 0.47)", "distance_to_the_next_valence_band_eV": 0.35}, "ground_state": {"method": "r²SCAN", "program": "dft", "energy_above_hull_meV_per_atom": 120, "magnetic_order": "none"}, "run_times": {"this_property": ["r²SCAN single point with band energies, 6 runs (5 atoms, 108 k-points): from 4 s (bands at 1 k-point) to 19 s (bands at 291 k-points) on 4 vCPUs (AMD EPYC), summing to 64 s.", "BoltzTraP2, band interpolation and Boltzmann transport (5 atoms, 3 bands, 505 irreducible k-points): 12 s on 4 vCPUs (AMD EPYC).", "Together these used 5.1 vCPU-minutes."]}}